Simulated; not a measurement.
{"material": "amorphous Al₇₆Ti₂₄ oxide", "family": "optical oxide films and glasses", "design": {"base": "Al", "second": "Ti", "second_percent": 24, "third": null, "third_percent": 0, "fourth": null, "fourth_percent": 0}, "nominal_atomic_percent": {"Al": 29.01, "O": 61.83, "Ti": 9.16}, "method": "One cell of this glass, which learned potentials quenched from the melt and DFT then relaxed. One cell's values scatter about the glass's. Springs kept the hot anions from pairing. So fast a quench leaves more disorder than a real glass has, and the composition may really crystallise or unmix. VASP then calculated the cells in r²SCAN+rVV10 at one k-point, without spin. A cell counts as relaxed if no force is over 0.15 eV/Å. A learned potential proposes how the ions follow a strain or a field, and directions in which it slides are pinned. That can leave one cell's modulus a fifth too high. The moduli are Voigt's averages, an upper bound. Neighbours are counted within 1.32 times the cation's usual distance to its three nearest anions, and their means are over the cations. The mean bond length averages each kind of bond's median. The formation energy is from the elements' crystals and molecules, whose runs had their own cutoff and k-meshes, with no correction. The electrons' responses are plain r²SCAN's. The spectrum is of independent electrons on a finer mesh, with the empty bands raised by HSE06's shift. Tauc's line is fitted where α is 30,000 to 200,000 per cm, and no gap is given where it ends well below the cells' lowest transitions. The index is at 633 nm, from ε∞ in a finite field, with that spectrum's dispersion.", "check_against_measurements": {"summary": "Against measurements on dense films and bulk glasses of oxides and oxynitrides, this method's mean error, and its root-mean-square error in a change, were: density 1% low and 5% (45 cases); Young's modulus 18% low and 21% (29 cases); index 1% high and 3% (34 cases); dielectric constant κ 3% low and 37% (76 cases); Tauc gap 13% low and 23% (31 cases, and 1 with no value). Over amorphous materials of all sorts, they were 1% high and 2% for 50 bond lengths, and 1% high and 13% for 53 coordination numbers. No formation energy or thermal conductivity was compared.", "properties": {"density": {"bar": "met", "least_change_taken_as_resolved": "12%"}, "Young's modulus": {"bar": "missed, with an error in a change of 21% (23% among films), against a bar of 11% and 64% for predicting no change", "least_change_taken_as_resolved": "26%"}, "refractive index": {"bar": "missed, with an error in a change of 4.1% among films, against a bar of 3.5% and 19% for predicting no change", "least_change_taken_as_resolved": "7%"}, "dielectric constant κ": {"bar": "missed, with an error in a change of 37% (45% among films), against a bar of 15% and 90% for predicting no change", "least_change_taken_as_resolved": "57%"}, "Tauc gap": {"bar": "missed, with an error in a change of 23%, against a bar of 9% and 39% for predicting no change", "least_change_taken_as_resolved": "26%"}, "mean bond length": {"bar": "missed, with an error in a change of 2.7% among films, against a bar of 2% and 22% for predicting no change", "least_change_taken_as_resolved": "4%"}, "mean coordination number": {"bar": "missed, with an error in a change of 13% (15% among films), against a bar of 10% and 69% for predicting no change", "least_change_taken_as_resolved": "17%"}}}, "atoms_in_the_cell": {"Al": 28, "O": 60, "Ti": 9}, "density_g_per_cm3": 3.479, "youngs_modulus_gpa": 164.984, "mean_coordination": 5.027, "mean_bond_length_angstrom": 1.856, "formation_energy_ev_per_atom": -3.261, "static_dielectric_constant": 13.301, "refractive_index": 1.883, "tauc_gap_ev": 4.371, "bulk_modulus_gpa": 109.669, "shear_modulus_gpa": 66.032, "electronic_dielectric_constant": 3.438, "hse06_gap_between_levels_at_gamma_ev": 4.224, "failures": [], "structure_from_the_learned_potential": {"cubic_cell_side_angstrom": 10.086, "positions_angstrom": {"Al": [[0.181, 6.23, 2.197], [2.514, 2.843, 8.428], [9.824, 2.456, 6.962], [9.302, 0.027, 5.394], [0.453, 0.272, 8.576], [3.517, 0.116, 0.117], [6.541, 3.557, 7.652], [4.005, 7.425, 1.613], [8.613, 1.403, 2.555], [9.664, 7.27, 9.76], [7.577, 0.902, 7.822], [2.31, 9.746, 6.184], [3.885, 2.416, 5.793], [6.621, 3.813, 2.281], [6.035, 4.791, 5.172], [1.376, 4.294, 6.041], [1.322, 1.714, 4.159], [7.033, 2.138, 5.089], [5.164, 2.557, 9.64], [1.028, 4.93, 9.994], [7.558, 5.786, 9.869], [5.408, 7.396, 5.053], [5.701, 9.782, 2.693], [8.678, 2.936, 10.063], [7.048, 6.909, 2.263], [4.22, 5.448, 9.318], [8.685, 5.228, 7.33], [5.314, 9.86, 5.839]], "O": [[1.002, 0.228, 5.148], [6.736, 0.646, 6.194], [2.862, 8.139, 5.746], [5.603, 8.271, 6.626], [6.962, 5.052, 6.722], [8.544, 6.579, 8.483], [1.142, 1.804, 7.974], [9.607, 0.345, 1.513], [2.77, 2.974, 1.798], [8.76, 8.512, 5.268], [7.258, 0.146, 1.917], [3.771, 6.854, 8.288], [9.455, 5.598, 0.504], [0.601, 2.793, 5.43], [2.23, 4.751, 4.305], [8.678, 6.442, 2.829], [1.489, 5.181, 1.68], [3.094, 2.116, 4.246], [2.928, 8.647, 0.968], [2.568, 4.398, 9.266], [0.368, 3.184, 0.174], [1.768, 0.487, 2.674], [2.837, 3.396, 6.768], [5.514, 3.092, 5.957], [8.456, 1.173, 4.309], [1.142, 6.615, 9.079], [1.649, 9.192, 7.73], [5.628, 8.033, 1.991], [3.817, 0.65, 6.269], [0.088, 4.154, 7.544], [6.805, 6.674, 4.212], [3.976, 5.793, 0.965], [9.765, 9.027, 9.467], [4.749, 4.039, 3.122], [5.519, 2.799, 1.228], [5.231, 9.021, 4.284], [4.556, 9.279, 9.131], [7.074, 3.74, 4.064], [3.349, 6.778, 3.133], [4.415, 0.522, 1.683], [6.806, 5.358, 1.432], [0.228, 2.405, 2.874], [8.015, 2.673, 6.73], [8.041, 2.832, 1.63], [1.66, 0.549, 0.079], [7.934, 7.743, 0.708], [0.448, 7.726, 1.361], [1.749, 5.999, 6.451], [5.101, 4.061, 8.712], [7.8, 4.13, 9.054], [0.723, 6.942, 3.911], [9.309, 5.61, 5.715], [4.617, 5.881, 5.312], [5.715, 1.4, 3.758], [3.638, 1.763, 9.333], [6.308, 1.939, 8.509], [7.147, 9.419, 8.777], [8.716, 1.32, 9.319], [5.951, 6.515, 9.327], [9.3, 0.552, 7.082]], "Ti": [[2.168, 7.286, 7.715], [4.352, 2.149, 2.704], [8.139, 9.565, 0.328], [5.702, 8.138, 8.487], [2.346, 6.652, 4.712], [8.846, 6.876, 4.623], [1.166, 9.366, 1.439], [1.244, 2.078, 1.414], [3.124, 4.864, 2.606]]}}, "structure_relaxed_by_dft": {"cubic_cell_side_angstrom": 10.08, "positions_angstrom": {"Al": [[0.188, 6.234, 2.199], [2.51, 2.845, 8.417], [9.818, 2.465, 6.968], [9.291, 0.026, 5.401], [0.464, 0.264, 8.566], [3.522, 0.11, 0.108], [6.53, 3.559, 7.642], [4.011, 7.419, 1.608], [8.621, 1.408, 2.564], [9.654, 7.273, 9.746], [7.573, 0.901, 7.818], [2.316, 9.743, 6.179], [3.886, 2.423, 5.787], [6.609, 3.814, 2.284], [6.037, 4.792, 5.164], [1.364, 4.303, 6.026], [1.325, 1.716, 4.162], [7.028, 2.137, 5.092], [5.157, 2.55, 9.632], [1.008, 4.925, 9.971], [7.55, 5.785, 9.866], [5.409, 7.389, 5.06], [5.697, 9.78, 2.699], [8.652, 2.935, 10.061], [7.047, 6.907, 2.267], [4.206, 5.439, 9.309], [8.681, 5.23, 7.322], [5.312, 9.851, 5.848]], "O": [[0.998, 0.231, 5.155], [6.736, 0.642, 6.196], [2.868, 8.142, 5.735], [5.604, 8.259, 6.631], [6.964, 5.053, 6.712], [8.527, 6.585, 8.47], [1.132, 1.811, 7.985], [9.61, 0.344, 1.513], [2.769, 2.96, 1.792], [8.758, 8.5, 5.263], [7.261, 0.147, 1.925], [3.757, 6.839, 8.279], [9.44, 5.605, 0.494], [0.593, 2.796, 5.429], [2.22, 4.756, 4.29], [8.677, 6.438, 2.827], [1.481, 5.175, 1.666], [3.087, 2.134, 4.242], [2.931, 8.643, 0.967], [2.56, 4.392, 9.265], [0.347, 3.183, 0.181], [1.768, 0.484, 2.689], [2.828, 3.396, 6.758], [5.518, 3.091, 5.96], [8.449, 1.17, 4.315], [1.132, 6.61, 9.062], [1.663, 9.194, 7.73], [5.627, 8.032, 1.994], [3.816, 0.654, 6.261], [0.091, 4.161, 7.556], [6.8, 6.663, 4.211], [3.97, 5.788, 0.963], [9.753, 9.025, 9.45], [4.75, 4.033, 3.119], [5.512, 2.798, 1.223], [5.233, 9.014, 4.289], [4.558, 9.265, 9.119], [7.073, 3.734, 4.063], [3.344, 6.776, 3.121], [4.415, 0.522, 1.677], [6.804, 5.359, 1.432], [0.231, 2.389, 2.871], [8.013, 2.668, 6.738], [8.028, 2.823, 1.635], [1.658, 0.54, 0.089], [7.919, 7.749, 0.703], [0.439, 7.726, 1.351], [1.764, 5.997, 6.445], [5.087, 4.052, 8.7], [7.786, 4.13, 9.048], [0.728, 6.94, 3.905], [9.339, 5.587, 5.706], [4.61, 5.876, 5.304], [5.708, 1.4, 3.758], [3.628, 1.759, 9.323], [6.305, 1.936, 8.508], [7.154, 9.414, 8.769], [8.701, 1.313, 9.325], [5.935, 6.502, 9.324], [9.297, 0.548, 7.088]], "Ti": [[2.165, 7.285, 7.709], [4.347, 2.146, 2.701], [8.147, 9.581, 0.337], [5.734, 8.13, 8.493], [2.356, 6.648, 4.714], [8.855, 6.859, 4.618], [1.186, 9.354, 1.457], [1.239, 2.078, 1.396], [3.117, 4.864, 2.588]]}}, "run_times": ["melt and quench on the learned potential PET-MAD-S 1.6 (with VASP's single points, to correct its pressure), 6 runs (97 to 102 atoms): 4,474 to 6,767 s each on 4 vCPUs (AMD EPYC).", "r²SCAN+rVV10 relaxation in VASP, 6 runs (97 to 102 atoms): 310 to 1,076 s each on 16 vCPUs (AMD EPYC).", "r²SCAN response to a field in VASP, 4 runs (97 to 102 atoms): 713 to 1,248 s each on 16 vCPUs (AMD EPYC).", "r²SCAN+rVV10 force constants in VASP, 4 runs (97 to 102 atoms): 474 to 1,117 s each on 16 vCPUs (AMD EPYC, Intel Xeon).", "r²SCAN+rVV10 elastic constants in VASP, 6 runs (97 to 102 atoms): 678 to 1,417 s each on 16 vCPUs (AMD EPYC).", "HSE06 levels in VASP, 4 runs (97 to 102 atoms): 96 to 188 s each on 16 vCPUs (AMD EPYC, Intel Xeon).", "r²SCAN optical spectrum in VASP, 4 runs (97 to 102 atoms): 325 to 619 s each on 16 vCPUs (AMD EPYC)."]}